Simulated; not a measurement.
{"formula": "Ba3ZnIn", "space_group": "Cmcm", "property": "relaxed structure and formation energy", "method": {"name": "r²SCAN+rVV10", "program": "dft", "known_error": "On layered crystals in our tests, it missed measured formation enthalpies by 0.08 eV per atom and volumes by 1.9% on average. Its competing phases and elements may have used any of our builds. Put on one zero, their energies agreed within 0.13 meV per atom in nine of ten, but about one magnetic run in fifty ended in another state."}, "notes": ["A learned potential took the relaxation's first steps, and DFT finished it. No distortion of lower symmetry was looked for, except any that an order of spins or orbitals brings, so the crystal may be unstable against one.", "The hull is built from a list of measured and predicted phases of these elements, in the same method. Most of those were relaxed by a learned potential and then loosely by DFT, which in a few left the potential's cell as it was.", "The states at the Fermi level are averaged over about 0.1 eV.", "A label such as Ba1 counts that element's sites, in the structure's order.", "The formation energy is relative to bcc Ba, hcp Zn and fcc In.", "Our list of phases has no other structure of this formula, so none was compared."], "values": {"formation_energy_eV_per_atom": -0.311, "energy_above_hull_meV_per_atom": 37, "cohesive_energy_eV_per_atom": 2.51, "band_gap_eV": 0.0, "states_at_fermi_level_per_eV_per_atom": 0.62, "unenhanced_sommerfeld_coefficient_mJ_per_K2_per_mol_of_atoms": 1.46, "density_g_per_cm3": 4.78, "volume_Å3_per_atom": 41.16, "magnetic_order": "none", "dimensions_of_bonding": 2, "is_polar": false, "nearest_neighbours_Å": {"Ba–Zn": 3.5, "Ba–In": 3.51}, "neighbours": {"Ba1": "2 Zn at 3.53 Å, 2 In at 3.54 Å and 5 Ba (1 at 4.00 and 4 at 4.20 Å)", "Ba2": "4 In (2 at 3.62 and 2 at 3.64 Å), 4 Zn (2 at 3.63 and 2 at 3.65 Å) and 6 Ba (1 at 3.97, 1 at 4.00 and 4 at 4.20 Å)", "Ba3": "2 Zn at 3.50 Å, 2 In at 3.51 Å and 5 Ba (1 at 3.97 and 4 at 4.20 Å)", "Zn": "8 Ba at 3.50 to 3.65 Å", "In": "8 Ba at 3.51 to 3.64 Å [cube]"}, "lowest_mixture_of_other_formulas": [{"formula": "Ba28In11", "space_group": "Imm2", "share_of_atoms": 0.709, "formation_energy_eV_per_atom": -0.398, "structure_is_by_analogy": true}, {"formula": "Ba2Zn3", "space_group": "Immm", "share_of_atoms": 0.182, "formation_energy_eV_per_atom": -0.208, "structure_is_from": "Alexandria"}, {"formula": "BaZn5", "space_group": "Cmcm", "share_of_atoms": 0.109, "formation_energy_eV_per_atom": -0.259, "structure_is_from": "the Materials Project"}], "energy_above_that_mixture_meV_per_atom": 37}, "structure": {"cell": {"a": 5.942, "b": 23.329, "c": 5.938}, "sites": [["Ba", "4c", 0, 0.0781, 0.25], ["Ba", "4c", 0, 0.2493, 0.25], ["Ba", "4c", 0, 0.4196, 0.25], ["Zn", "4c", 0, 0.6599, 0.25], ["In", "4c", 0, 0.8395, 0.25]], "relaxed_in": "r²SCAN+rVV10", "before_relaxation": {"source": "a calculated one from the Alexandria database", "space_group": "Cmcm", "cell": {"a": 6.019, "b": 23.449, "c": 6.015}, "sites": [["Ba", "4c", 0, 0.0765, 0.25], ["Ba", "4c", 0, 0.2493, 0.25], ["Ba", "4c", 0, 0.4216, 0.25], ["Zn", "4c", 0, 0.6593, 0.25], ["In", "4c", 0, 0.8403, 0.25]]}}, "notes_on_the_results": {"notes": ["The strongest bonds, judged by their lengths, form layers, and the shortest contact between those is Ba–Ba at 4.70 Å.", "The relaxed crystal is itself among the listed phases, one from Alexandria.", "Weak moments appear on a coarse mesh of k-points, but not on the finest."]}, "run_times": {"relaxation_and_ground_state": ["The learned potential PET-MAD, first guess at the structure, which DFT may not use (10 atoms): 15 s on 4 vCPUs (AMD EPYC).", "r²SCAN+rVV10 single point (10 atoms, 20 k-points, spin-polarised): 23 s on 4 vCPUs (AMD EPYC 9R45).", "r²SCAN+rVV10 relaxation (10 atoms, 100 k-points, spin-polarised, 7 steps): 7.3 min on 4 vCPUs (Intel Xeon Platinum 8259CL).", "r²SCAN+rVV10 relaxation (10 atoms, 280 k-points, spin-polarised, 5 steps): 7 s on one H100 GPU.", "r²SCAN+rVV10 relaxation (10 atoms, 280 k-points, spin-polarised, 5 steps): 67 s on 16 vCPUs (AMD EPYC 9R45).", "r²SCAN+rVV10 single point (10 atoms, 128 k-points, light settings): 17 s on 4 vCPUs (AMD EPYC).", "r²SCAN+rVV10 single point, 8 runs (spin-polarised, light settings): from 14 s (10 atoms, 160 k-points) to 37 s (20 atoms, 80 k-points) on 16 vCPUs (AMD EPYC), summing to 3.3 min.", "r²SCAN+rVV10 single point with band energies (10 atoms, 128 k-points, bands at 102 k-points): 98 s on 4 vCPUs (Intel Xeon Platinum 8259CL).", "Together these used 1.8 vCPU-hours and 7 s of an H100."]}}